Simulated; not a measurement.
{"formula": "Sr4Au2In5", "space_group": "P2/m", "property": "relaxed structure and formation energy", "method": {"name": "r²SCAN", "program": "dft", "known_error": "On alloys and other crystals with few anions or none in our tests, it missed measured formation enthalpies by 0.05 eV per atom and volumes by 1.5% on average. Its competing phases and elements may have used any of our builds. Put on one zero, their energies agreed within 0.13 meV per atom in nine of ten, but about one magnetic run in fifty ended in another state."}, "notes": ["A learned potential took the relaxation's first steps, and DFT finished it. No distortion of lower symmetry was looked for, except any that an order of spins or orbitals brings, so the crystal may be unstable against one.", "The values with spin–orbit coupling rest on a further run, with no atom moved. All the others leave it out.", "The hull is built from a list of measured and predicted phases of these elements, in the same method. Most of those were relaxed by a learned potential and then loosely by DFT, which in a few left the potential's cell as it was.", "In our tests the cohesive energies of 22 transition metals missed by 0.4 eV per atom on average, and a compound carries its elements' errors in proportion.", "The states at the Fermi level are averaged over about 0.1 eV.", "A label such as Sr1 counts that element's sites, in the structure's order.", "The formation energy is relative to fcc Sr (ferromagnetic in r²SCAN, unlike the real metal; the moments lower that metal by about 8 meV per Sr atom), fcc Au and tetragonal In.", "Our list of phases has no other structure of this formula, so none was compared."], "values": {"formation_energy_eV_per_atom": -0.577, "energy_above_hull_meV_per_atom": 115, "cohesive_energy_eV_per_atom": 2.94, "band_gap_eV": 0.0, "states_at_fermi_level_per_eV_per_atom": 0.48, "unenhanced_sommerfeld_coefficient_mJ_per_K2_per_mol_of_atoms": 1.13, "density_g_per_cm3": 6.72, "volume_Å3_per_atom": 29.64, "magnetic_order": "none", "formation_energy_with_spin_orbit_eV_per_atom": -0.579, "band_gap_with_spin_orbit_eV": 0.0, "states_at_fermi_level_with_spin_orbit_per_eV_per_atom": 0.48, "dimensions_of_bonding": 3, "is_polar": false, "nearest_neighbours_Å": {"Au–Au": 2.92, "Au–In": 3.03, "In–In": 3.03, "Sr–Au": 3.19}, "neighbours": {"Sr1": "4 Au (2 at 3.23 and 2 at 3.26 Å), 6 In (2 at 3.54, 2 at 3.58 and 2 at 3.60 Å) and 3 Sr (2 at 3.96 and 1 at 4.06 Å)", "Sr2": "2 Au at 3.19 Å (77° apart), 8 In (4 at 3.51, 2 at 3.53 and 2 at 3.61 Å) and 3 Sr (1 at 3.90 and 2 at 3.96 Å)", "Au": "1 Au at 2.92 Å, 2 In at 3.03 and 3.09 Å and 6 Sr (2 at 3.19, 2 at 3.23 and 2 at 3.26 Å)", "In1": "4 In (2 at 3.03 and 2 at 3.04 Å) and 4 Sr at 3.51 Å", "In2": "2 In at 3.03 and 3.07 Å, 1 Au at 3.09 Å and 6 Sr (2 at 3.51, 2 at 3.58 and 2 at 3.60 Å)", "In3": "1 Au at 3.03 Å, 2 In at 3.04 and 3.07 Å and 6 Sr (2 at 3.53, 2 at 3.54 and 2 at 3.61 Å)"}, "lowest_mixture_of_other_formulas": [{"formula": "SrIn2", "space_group": "P6_3/mmc", "share_of_atoms": 0.545, "formation_energy_eV_per_atom": -0.621, "structure_is_from": "the Materials Project"}, {"formula": "SrAuIn", "space_group": "Pnma", "share_of_atoms": 0.273, "formation_energy_eV_per_atom": -0.745, "structure_is_from": "the Materials Project"}, {"formula": "SrAu", "space_group": "P2_1/m", "share_of_atoms": 0.182, "formation_energy_eV_per_atom": -0.822, "structure_is_from": "the Materials Project"}], "energy_above_that_mixture_meV_per_atom": 115}, "structure": {"cell": {"a": 8, "b": 3.963, "c": 10.308, "beta": 94.13}, "sites": [["Sr", "2m", 0.2495, 0, 0.552], ["Sr", "2m", 0.3336, 0, 0.1294], ["Au", "2n", 0.438, 0.5, 0.3634], ["In", "1b", 0, 0.5, 0], ["In", "2n", 0.0557, 0.5, 0.2941], ["In", "2n", 0.3013, 0.5, 0.8361]], "relaxed_in": "r²SCAN", "before_relaxation": {"source": "a calculated one from the Alexandria database", "space_group": "P2/m", "cell": {"a": 8.108, "b": 3.917, "c": 10.456, "beta": 94.04}, "sites": [["Sr", "2m", 0.2492, 0, 0.5517], ["Sr", "2m", 0.3335, 0, 0.1295], ["Au", "2n", 0.4386, 0.5, 0.3625], ["In", "1b", 0, 0.5, 0], ["In", "2n", 0.0547, 0.5, 0.2969], ["In", "2n", 0.3021, 0.5, 0.8378]]}}, "notes_on_the_results": {"notes": ["No lower state came from starting with parallel or opposed spins."]}, "run_times": {"relaxation_and_ground_state": ["The learned potential PET-MAD, first guess at the structure, which DFT may not use (11 atoms): 18 s on 4 vCPUs (AMD EPYC).", "r²SCAN single point, 4 runs (11 atoms): from 19 s (120 k-points, light settings) to 30 s (30 k-points, spin-polarised) on 4 vCPUs (Intel Xeon), summing to 90 s.", "r²SCAN single point, 9 runs: from 14 s (11 atoms, 120 k-points, spin-polarised, light settings) to 39 s (22 atoms, 60 k-points, spin-polarised, light settings) on 16 vCPUs, summing to 3.1 min.", "r²SCAN relaxation, 2 runs (11 atoms): 20 s (120 k-points, 4 steps) and 42 s (280 k-points, 6 steps) on 16 vCPUs (Intel Xeon).", "r²SCAN single point with band energies (11 atoms, 140 k-points, bands at 222 k-points): 24 s on 16 vCPUs (Intel Xeon).", "r²SCAN single point with density of states (11 atoms, 72 k-points, 576-point k-mesh for the density of states): 20 s on 16 vCPUs (Intel Xeon).", "r²SCAN+SOC single point with density of states (11 atoms, 72 k-points, 576-point k-mesh for the density of states): 76 s on 16 vCPUs (Intel Xeon).", "Together these used 1.8 vCPU-hours."]}}